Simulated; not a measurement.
{"formula": "MgPt3O6", "space_group": "Cmmm", "property": "point defect", "of": {"defect": "F on O's site", "site": ["O", "4j", 0, 0.1482, 0.5]}, "method": {"name": "HSE06 supercell at one k-point, with the atoms held where r²SCAN left them after a search in PBEsol, and corrected for its size", "program": "VASP 6.6.1, with our DFT code for the band gap and the permittivities, our DFT code for the step to the valence-band top, and pydefect 0.10.1 for the correction", "known_error": "Twenty donors' levels were 0.13 eV from measured ones on average, but the eight deeper than 0.1 eV were 0.3 off and the worst 1.2. Any check of this hybrid's levels against measurement, here or in the notes, used r²SCAN's step from the supercell's highest filled level to the valence-band top. None was repeated with the hybrid's own step, which is used here. That step is calculated in our DFT code, and is taken to be the same in VASP."}, "notes": ["Each charge's spin was chosen in PBEsol, at a k-point that splits degenerate levels, so a higher one may be the true one. Only the nearest neighbours are listed, so longer bonds may be left out."], "caution": "Some of these results are doubtful; see the notes after them.", "structure": {"cell": {"a": 7.094, "b": 9.909, "c": 3.187}, "sites": [["Mg", "2a", 0, 0, 0], ["Pt", "2b", 0.5, 0, 0], ["Pt", "4f", 0.25, 0.25, 0.5], ["O", "4j", 0, 0.1482, 0.5], ["O", "8p", 0.2129, 0.3727, 0]], "relaxed_in": "r²SCAN", "starting_structure": "a calculated one from the Materials Project"}, "values": {"host_band_gap_eV": 1.33, "stable_charges": [1, -1], "transition_levels": [{"charges": "+1/-1", "above_valence_band_eV": 0.42, "below_conduction_band_eV": 0.91}]}, "ground_state": {"method": "r²SCAN", "program": "our DFT code", "energy_above_hull_meV_per_atom": 0, "magnetic_order": "none"}, "notes_on_the_results": {"notes": ["Charges from +1 to −1 were calculated, in a supercell of 80 atoms whose images lie 9.5 Å apart. There, at one k-point, VASP relaxed eleven defect structures with PBEsol, and then, with r²SCAN, the best at each charge that the defect held. A relaxation stops, often at its first step in the second functional, once it is predicted to gain under 4 meV more in the first or 8 meV in the second, and that gain is counted. One that runs out of steps may have up to 50 meV left. The size correction (after Kumagai and Oba) uses a static permittivity of 12.2 to 18.6 by axis. Of two sites it is on the one that is lowest at a charge of +1, by 0.97 eV in PBEsol. Its other charges were started only there, and on another site its levels may differ.", "VASP then ran HSE06 on three of the defect's structures and on the perfect cell, with the atoms held. Those are the states that were stable in r²SCAN or might become so, and the hybrid hasn't tested any other charge. The valence-band top is the perfect cell's highest level, moved by HSE06's own step from its k-point to the true top, and the gap of 1.3 eV is HSE06's by our DFT code. These values leave out spin–orbit coupling, which narrows the ground state's gap by 0.04 eV. The step from the perfect cell's highest filled level to the valence-band top is 0.78 eV, by two HSE06 runs in our DFT code on r²SCAN's structures: the perfect supercell at its one k-point, and the crystal's own cell on a k-mesh. Having only one k-point shifts that level, usually downwards through the exact exchange, and counting the step from it cancels that error.", "As the Fermi level rises through the gap, the defect's charge goes from +1 to −1. (+1/−1) lies 0.42 eV above the valence-band top and 0.91 eV below the conduction-band bottom. It takes more than one electron at once (negative U), and there the charge 0 lies 0.23 eV higher.", "Counting from the valence-band top, the study from r²SCAN's energies, in the same gap, has (+1/−1) at 0.58 eV.", "At a charge of +1, it has 2 Pt at 2.15 Å, 2 Mg at 2.27 Å and 4 O at 2.60 Å, where O had 2 Pt at 2.04 Å, 2 Mg at 2.17 Å and 4 O at 2.59 Å. At a charge of −1, with two unpaired electrons and 65% of the atoms' spin on two Pt, it has 2 Mg at 1.93 Å, where O had 2 Pt at 2.04 Å and 2 Mg at 2.17 Å, and lies 0.6 Å off the site.", "At a charge of 0, HSE06 leaves a force of 1.0 eV/Å, net of any in the perfect cell, on an atom of a localised state that misses being stable by 0.23 eV, so that state might gain up to some tenths of an eV by relaxing.", "The remaining notes are on the crystal's structure and ground state.", "In our tests on compounds of Rh, Ir, Pd, Pt or Au with oxygen or a halogen, so narrow a gap in r²SCAN was typically 45 to 65% narrower than HSE06's, which may itself be too wide."]}, "run_times": {"this_property": ["Our DFT code, r²SCAN single point (10 atoms, 105 k-points): 5 s on 4 vCPUs (Intel Xeon).", "Our DFT code, HSE06 single point with band energies (10 atoms, 150 k-points, bands at 5 k-points): 49 s on 16 vCPUs (Intel Xeon).", "Our DFT code, r²SCAN single point with band energies (10 atoms, 150 k-points, bands at 4 k-points): 10 s on 4 vCPUs (Intel Xeon).", "Our DFT code, r²SCAN DFPT Γ-point phonons, permittivity and Born charges with their ground state (10 atoms, 336 k-points, 1,344-point k-mesh for the field's response in a reduced basis): 13 min on 16 vCPUs (Intel Xeon).", "pydefect, finite-size charge corrections, 12 runs: 2 to 3 s each on 4 vCPUs (AMD EPYC), summing to 26 s.", "Its runs, timed or not, include those on the perfect crystal, and the semilocal search for the defect's structures."]}}